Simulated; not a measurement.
{"formula": "Zr6O11", "space_group": "Pmm2", "property": "infrared spectrum", "method": {"name": "r²SCAN, from the harmonic vibrations at Γ and the Born charges", "program": "dft", "known_error": "In our tests of r²SCAN on 200 measured infrared and Raman lines of 41 crystals, half of the frequencies were within 1.6% and nine in ten within 7%, soft ones worst, but no intensity was compared with a measurement."}, "notes": ["Only a few kinds of bond are examined in naming a mode's motion, so it may also stretch others.", "The lines are at their harmonic, transverse frequencies. Stability away from Γ wasn't calculated. Intensities are areas, averaged over directions and for a mole of the formula as it's written. A relative one has the largest as 100. Brackets give the direction of the field that is absorbed. Only the main shares of the kinetic energy are given."], "caution": "The crystal's structure or ground state is in some doubt; see the notes after the results.", "values": {"infrared_active_lines": 48, "strongest_line_cm-1": 350, "its_intensity_km_per_mol": 5200, "total_intensity_km_per_mol": 23510, "highest_polar_longitudinal_frequency_cm-1": 709, "lines": [{"frequency_cm-1": 21, "symmetry": "B2 (∥ b)", "relative_intensity": 0, "raman_active": true, "kinetic_energy": "Zr 83%, O 17%"}, {"frequency_cm-1": 33, "symmetry": "B1 (∥ a)", "relative_intensity": 0, "raman_active": true, "kinetic_energy": "Zr 78%, O 22%"}, {"frequency_cm-1": 38, "symmetry": "B2 (∥ b)", "relative_intensity": 0, "raman_active": true, "kinetic_energy": "Zr 85%, O 15%"}, {"frequency_cm-1": 41, "symmetry": "B1 (∥ a)", "relative_intensity": 0, "raman_active": true, "kinetic_energy": "Zr 83%, O 17%"}, {"frequency_cm-1": 80, "symmetry": "B1 (∥ a)", "relative_intensity": 7, "raman_active": true, "kinetic_energy": "O 69%, Zr 31%"}, {"frequency_cm-1": 85, "symmetry": "B2 (∥ b)", "relative_intensity": 1, "raman_active": true, "kinetic_energy": "O 94%"}, {"frequency_cm-1": 92, "symmetry": "B1 (∥ a)", "relative_intensity": 7, "raman_active": true, "kinetic_energy": "O 83%, Zr 17%"}, {"frequency_cm-1": 96, "symmetry": "B2 (∥ b)", "relative_intensity": 26, "raman_active": true, "kinetic_energy": "O 89%"}, {"frequency_cm-1": 105, "symmetry": "B1 (∥ a)", "relative_intensity": 27, "raman_active": true, "kinetic_energy": "O 84%, Zr 16%"}, {"frequency_cm-1": 105, "symmetry": "B2 (∥ b)", "relative_intensity": 12, "raman_active": true, "kinetic_energy": "Zr 50%, O 50%"}, {"frequency_cm-1": 122, "symmetry": "B1 (∥ a)", "relative_intensity": 11, "raman_active": true, "kinetic_energy": "Zr 66%, O 34%"}, {"frequency_cm-1": 134, "symmetry": "B2 (∥ b)", "relative_intensity": 11, "raman_active": true, "kinetic_energy": "Zr 74%, O 26%"}, {"frequency_cm-1": 140, "symmetry": "B1 (∥ a)", "relative_intensity": 0, "raman_active": true, "kinetic_energy": "Zr 97%"}, {"frequency_cm-1": 140, "symmetry": "B2 (∥ b)", "relative_intensity": 0, "raman_active": true, "kinetic_energy": "Zr 97%"}, {"frequency_cm-1": 142, "symmetry": "A1 (∥ c)", "relative_intensity": 0, "raman_active": true, "kinetic_energy": "Zr 76%, O 24%"}, {"frequency_cm-1": 144, "symmetry": "B1 (∥ a)", "relative_intensity": 0, "raman_active": true, "kinetic_energy": "Zr 96%"}, {"frequency_cm-1": 152, "symmetry": "A1 (∥ c)", "relative_intensity": 0, "raman_active": true, "kinetic_energy": "Zr 79%, O 21%"}, {"frequency_cm-1": 156, "symmetry": "B2 (∥ b)", "relative_intensity": 8, "raman_active": true, "kinetic_energy": "Zr 76%, O 24%"}, {"frequency_cm-1": 246, "symmetry": "A1 (∥ c)", "relative_intensity": 0, "raman_active": true, "kinetic_energy": "Zr 81%, O 19%"}, {"frequency_cm-1": 261, "symmetry": "A1 (∥ c)", "relative_intensity": 0, "raman_active": true, "kinetic_energy": "Zr 84%, O 16%"}, {"frequency_cm-1": 294, "symmetry": "A1 (∥ c)", "relative_intensity": 0, "raman_active": true, "kinetic_energy": "Zr 83%, O 17%"}, {"frequency_cm-1": 310, "symmetry": "A1 (∥ c)", "relative_intensity": 10, "raman_active": true, "kinetic_energy": "O 85%", "motion": "stretches Zr–O"}, {"frequency_cm-1": 350, "symmetry": "A1 (∥ c)", "relative_intensity": 100, "raman_active": true, "kinetic_energy": "O 76%, Zr 24%", "motion": "stretches Zr–O"}, {"frequency_cm-1": 404, "symmetry": "A1 (∥ c)", "relative_intensity": 0, "raman_active": true, "kinetic_energy": "O 95%"}, {"frequency_cm-1": 405, "symmetry": "B2 (∥ b)", "relative_intensity": 2, "raman_active": true, "kinetic_energy": "O 94%", "motion": "stretches Zr–O"}, {"frequency_cm-1": 407, "symmetry": "B1 (∥ a)", "relative_intensity": 2, "raman_active": true, "kinetic_energy": "O 96%", "motion": "stretches Zr–O"}, {"frequency_cm-1": 414, "symmetry": "B1 (∥ a)", "relative_intensity": 6, "raman_active": true, "kinetic_energy": "O 97%", "motion": "stretches Zr–O"}, {"frequency_cm-1": 417, "symmetry": "B2 (∥ b)", "relative_intensity": 15, "raman_active": true, "kinetic_energy": "O 94%", "motion": "stretches Zr–O"}, {"frequency_cm-1": 436, "symmetry": "B1 (∥ a)", "relative_intensity": 0, "raman_active": true, "kinetic_energy": "O 98%"}, {"frequency_cm-1": 437, "symmetry": "A1 (∥ c)", "relative_intensity": 2, "raman_active": true, "kinetic_energy": "O 93%"}, {"frequency_cm-1": 443, "symmetry": "B2 (∥ b)", "relative_intensity": 55, "raman_active": true, "kinetic_energy": "O 93%", "motion": "stretches Zr–O"}, {"frequency_cm-1": 454, "symmetry": "B1 (∥ a)", "relative_intensity": 76, "raman_active": true, "kinetic_energy": "O 90%", "motion": "stretches Zr–O"}, {"frequency_cm-1": 463, "symmetry": "B2 (∥ b)", "relative_intensity": 25, "raman_active": true, "kinetic_energy": "O 92%", "motion": "stretches Zr–O"}, {"frequency_cm-1": 470, "symmetry": "B1 (∥ a)", "relative_intensity": 1, "raman_active": true, "kinetic_energy": "O 91%", "motion": "stretches Zr–O"}, {"frequency_cm-1": 475, "symmetry": "B2 (∥ b)", "relative_intensity": 23, "raman_active": true, "kinetic_energy": "O 90%", "motion": "stretches Zr–O"}, {"frequency_cm-1": 510, "symmetry": "B1 (∥ a)", "relative_intensity": 16, "raman_active": true, "kinetic_energy": "O 91%", "motion": "stretches Zr–O"}, {"frequency_cm-1": 538, "symmetry": "A1 (∥ c)", "relative_intensity": 0, "raman_active": true, "kinetic_energy": "O 93%"}, {"frequency_cm-1": 564, "symmetry": "A1 (∥ c)", "relative_intensity": 0, "raman_active": true, "kinetic_energy": "O 93%"}, {"frequency_cm-1": 602, "symmetry": "A1 (∥ c)", "relative_intensity": 1, "raman_active": true, "kinetic_energy": "O 88%", "motion": "stretches Zr–O"}, {"frequency_cm-1": 629, "symmetry": "A1 (∥ c)", "relative_intensity": 0, "raman_active": true, "kinetic_energy": "O 85%, Zr 15%", "motion": "stretches Zr–O"}, {"frequency_cm-1": 638, "symmetry": "A1 (∥ c)", "relative_intensity": 0, "raman_active": true, "kinetic_energy": "O 92%", "motion": "stretches Zr–O"}, {"frequency_cm-1": 646, "symmetry": "B2 (∥ b)", "relative_intensity": 0, "raman_active": true, "kinetic_energy": "O 98%", "motion": "stretches Zr–O"}, {"frequency_cm-1": 646, "symmetry": "B2 (∥ b)", "relative_intensity": 0, "raman_active": true, "kinetic_energy": "O 98%", "motion": "stretches Zr–O"}, {"frequency_cm-1": 646, "symmetry": "B1 (∥ a)", "relative_intensity": 0, "raman_active": true, "kinetic_energy": "O 98%", "motion": "stretches Zr–O"}, {"frequency_cm-1": 649, "symmetry": "B1 (∥ a)", "relative_intensity": 0, "raman_active": true, "kinetic_energy": "O 98%", "motion": "stretches Zr–O"}, {"frequency_cm-1": 650, "symmetry": "A1 (∥ c)", "relative_intensity": 0, "raman_active": true, "kinetic_energy": "O 90%", "motion": "stretches Zr–O"}, {"frequency_cm-1": 652, "symmetry": "A1 (∥ c)", "relative_intensity": 0, "raman_active": true, "kinetic_energy": "O 87%", "motion": "stretches Zr–O"}, {"frequency_cm-1": 660, "symmetry": "B2 (∥ b)", "relative_intensity": 3, "raman_active": true, "kinetic_energy": "O 98%", "motion": "stretches Zr–O"}]}, "structure": {"cell": {"a": 3.587, "b": 3.604, "c": 15.612}, "sites": [["Zr", "1a", 0, 0, 0], ["Zr", "1a", 0, 0, 0.3313], ["Zr", "1a", 0, 0, 0.6645], ["Zr", "1d", 0.5, 0.5, 0.1665], ["Zr", "1d", 0.5, 0.5, 0.4969], ["Zr", "1d", 0.5, 0.5, 0.8319], ["O", "1b", 0, 0.5, 0.0655], ["O", "1b", 0, 0.5, 0.2337], ["O", "1b", 0, 0.5, 0.3972], ["O", "1b", 0, 0.5, 0.5641], ["O", "1b", 0, 0.5, 0.7311], ["O", "1b", 0, 0.5, 0.8984], ["O", "1c", 0.5, 0, 0.1046], ["O", "1c", 0.5, 0, 0.4311], ["O", "1c", 0.5, 0, 0.5989], ["O", "1c", 0.5, 0, 0.7669], ["O", "1c", 0.5, 0, 0.9351]], "relaxed_in": "r²SCAN", "starting_structure": "a calculated one from the Alexandria database"}, "ground_state": {"method": "r²SCAN", "program": "dft", "energy_above_hull_meV_per_atom": 82, "magnetic_order": "none"}, "notes_on_the_results": {"notes": ["By symmetry, the optical modes are 16A1 + 16B1 + 16B2, seen in both Raman and infrared spectra.", "The Born charges, as means over directions and each element's atoms, are 5.28 for Zr and −2.88 for O. A line's dipole needn't follow from the mean Born charges, since their principal values run from 2.68 to 7.47 for Zr and from −4.83 to −1.53 for O.", "The remaining notes are on the crystal's structure and ground state.", "Learned potentials relaxed some other structures of this formula and put them higher, and DFT didn't calculate them, so one may still be lower.", "At its size, the gap in r²SCAN is typically 20 to 40% too narrow, by our tests, and can be under half the real one."]}, "run_times": {"this_property": ["r²SCAN DFPT Γ-point phonons, permittivity and Born charges with their ground state (17 atoms, 140 k-points, further k-points of its own for the field's response): 8 s on one H100 GPU.", "r²SCAN DFPT Γ-point phonons with their ground state (17 atoms, 504 k-points): 2.5 min on 16 vCPUs (AMD EPYC).", "Together these used 40 vCPU-minutes and 8 s of an H100."]}}